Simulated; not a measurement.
{"film": "amorphous InGaZnO₄", "defect": "one added H", "method": "Plane-wave PAW DFT in VASP 6.6.1, with the potentials In_d, Ga_d_GW, Zn, O and H, at 450 eV, in a periodic amorphous cell of about 72 metal atoms, made self-consistent at the one k-point (¼, ¼, ¼). Each run begins with a rough one in PBEsol, which in a charged cell gives a BRMIX warning, as it starts from neutral atoms. Every run is a single point at a structure that r²SCAN relaxed in our DFT code, in a cell that a learned potential had quenched. A defect's structure is a minimum from a search about one site. It needn't be the lowest there, nor its charge the stable one. The cell has one defect for about 100 O, and a uniform background cancels any charge. Its O are matched to the perfect film's by the least movement, which also names any vacant site, and a distance from the defect is from the nearest of that site and its H. r²SCAN and LAK are meta-GGAs, and HSE06 is a screened hybrid. A shift is a core electron's binding energy, as XPS sees it, less its element's mean in the perfect cell. An initial-state shift has no hole, and is that of the depth of r²SCAN's 1s level, for the metals too. A shift with the hole comes from the cost in total energy of taking an electron from one atom's O 1s, In 3d, Ga 2p or Zn 2p shell and out of the cell, while the valence electrons relax, without spin, and the atoms and the other core electrons are held. That cost less the 1s level's depth is set against its mean over eight O, or two atoms of that metal, drawn at random from the perfect cell, and the difference is added to the initial-state shift. A defect's cell is aligned with the perfect one on the levels of the half of the atoms that lie furthest from the defect. The atoms described are any hydroxyl's O, the nearest metal to any H on metal and, where electrons are trapped, the nearby metal or pair of metals whose spheres gain most s electrons in r²SCAN. Beside an H, those must also match the metals that hold the electrons in our DFT code. If that leaves no O or no metal, the most changed one is added, which is that within 4 Å whose 1s level the defect moves most, up or down. In, Ga and Zn count as bonded to O within 2.65, 2.35 and 2.5 Å, and to H within 2.45, 2.2 and 2.25, and H to O within 1.3.", "film's_making": "The film is modelled by 8 cubic, periodic and stoichiometric cells of 168 atoms, with no surface and no hydrogen of their own. A learned potential cooled each from a melt, at 10 K/ps from 1,900 to 700 K, at no pressure. r²SCAN relaxed the cells to zero pressure, though a cube keeps a shear stress of about 1 GPa, and aged them: it put a vacancy (neutral, and +2) or a proton at each O, or a hydride beside each metal atom, relaxed, undid that and relaxed again, and kept any form that was over 0.04 eV lower with no O–O or metal–metal bond. A wider search can still find lower ones. A sputtered or ALD film isn't made so, and its structure may differ.", "known_errors": "An initial-state shift can have the wrong sign beside a defect: in our first 450 or so defects, r²SCAN's hole added 0.4 to 1.0 eV at a hydroxyl, and took 0.3 to 1.0 eV from a metal with trapped electrons, 0.2 ± 0.1 from a hydride's metal and 0.1 ± 0.2 from an O beside a vacancy. Beside a charged defect that was alone, with no free carriers, the shifts would be roughly 0.2 eV higher for each positive charge and lower for each negative one, which can be 100% of them, and that isn't added. The few drawn atoms leave the zero of the shifts with a hole unsure by about 0.04 eV, or 8% of a shift of 0.5 eV. In five defects' cells, a cutoff of 600 eV or four k-points moved r²SCAN's shifts by at most 0.01 eV, or 2% of their mean size. Between gases, such shifts were within about 5% of those of PySCF with all electrons, though each metal had only two or three gases. No larger cell was tried, and no second code has repeated a film.", "lab_check": "Against hydroxyls' measured O 1s shifts in eight crystalline hydroxides and oxyhydroxides, r²SCAN's were 14% (0.16 eV) off on average, mostly too small, which passes our bar of 25%. LAK's and HSE06's were 12% off. In amorphous InGaZnO₄, ZnGa₂O₄ and ZnAl₂O₄, seven separations of O 1s from a metal's line, less the same in that metal's own oxide, were 92% (0.23 eV) off in r²SCAN, which misses that bar, though the sources themselves scatter by 0.1 to 0.3 eV. The shifts of metal–metal bonds in GaSe and InSe had the right sign and were 33% too small, but are too few for a test. No shift at a vacancy or a hydride was checked.", "series": "XPS shifts: added H atoms in amorphous InGaZnO₄", "cell": {"name": "cell 6, site 119", "atoms_with_no_defect": "In24 Ga24 Zn24 O96", "side_Å": 12.75, "film's_density_g/cm³": 5.84}, "charge": "−1", "hydrogen_is": "H on metal", "atoms_within_4_Å_of_the_defect_or_described_below,_by_their_numbers_in_this_cell,_xyz_in_Å": "H 168: 0.00 0.00 0.00; Zn 58: 1.16 0.92 -0.81; In 3: -1.31 0.03 1.30; O 84: -0.31 1.86 -1.70; O 105: -0.01 -1.33 2.18; O 128: 1.01 2.34 0.77; O 164: 1.85 -0.63 -1.83; O 152: -2.36 -1.43 0.06; O 109: 0.30 -2.73 -0.52; O 167: -2.43 1.57 0.11; Ga 36: -1.34 -2.29 -1.18; Zn 68: -0.77 2.95 -0.03; O 163: -1.37 -1.02 -2.55; In 10: -2.22 0.99 -2.07; O 119: -1.14 1.63 2.75; Ga 32: 2.07 -2.45 -1.20; Zn 65: 0.49 -1.04 -3.33; In 7: 0.67 -3.15 1.49; O 140: 2.97 1.83 -1.10; Ga 25: 1.05 -0.91 3.60; O 102: -2.78 -0.90 2.73", "about_this_form": ["This form came from a search for H on metal, which usually isn't the lowest at this charge: in r²SCAN a hydroxyl beside a metal–metal bond is often lower.", "The film doesn't go back once this defect is undone, so its changes include a lasting rearrangement."], "atoms": [{"line": "O 1s of atom 84", "is": "the most changed O within 4 Å", "neighbours_(and_how_many_O_each_metal_has)": "Zn at 1.95 Å (4 O), Ga at 1.96 Å (5 O), Zn at 2.05 Å (5 O), In at 2.13 Å (5 O)", "from_the_defect_Å": 2.54, "in_the_perfect_film": "Zn at 1.91 Å (4 O), Zn at 2.06 Å (5 O), In at 2.09 Å (5 O), In at 2.28 Å (6 O)", "moved_from_there_Å": 1.34, "initial-state_shift_in_r²SCAN_eV": -0.53, "of_which_the_change_from_the_perfect_film_eV": -0.46, "shift_with_the_hole_eV": {"r²SCAN": -0.58, "LAK": -0.63, "HSE06": -0.61}}, {"line": "Zn 2p of atom 58", "is": "the nearest metal to an H on metal", "neighbours": "O at 1.95, 1.99, 2.05 and 2.13 Å; H at 1.69 Å; nearest metal Ga at 2.89 Å", "from_the_defect_Å": 1.69, "in_the_perfect_film": "O at 1.91, 1.94, 2.00 and 2.05 Å; nearest metal Ga at 2.84 Å", "moved_from_there_Å": 0.15, "initial-state_shift_in_r²SCAN_eV": -0.24, "of_which_the_change_from_the_perfect_film_eV": -0.34, "shift_with_the_hole_eV": {"r²SCAN": -0.48, "LAK": -0.54, "HSE06": -0.49}}], "other_atoms_within_4_Å": {"columns": "the atom (and its neighbours), its distance from the defect in Å, its initial-state shift in r²SCAN, and the change in that from the perfect film, in eV", "rows": ["In 3 (5 O and 1 H, was 6 O) 1.85 -0.25 -0.21", "O 105 (In2Ga) 2.55 -0.45 -0.34", "O 128 (InGaZn2) 2.66 -0.33 -0.08", "O 164 (InGaZn2) 2.68 0.26 -0.11", "O 152 (InGa2) 2.76 -0.40 -0.34", "O 109 (InGa2) 2.80 0.10 -0.02", "O 167 (In2GaZn) 2.90 0.30 0.37", "Ga 36 (4 O) 2.91 -0.02 -0.07", "Zn 68 (5 O) 3.05 -0.24 -0.26", "O 163 (InGa2Zn) 3.07 0.69 0.03", "In 10 (5 O) 3.19 0.58 -0.24", "O 119 (In3Zn) 3.39 0.08 0.11", "Ga 32 (5 O) 3.43 0.34 0.03", "Zn 65 (5 O) 3.52 0.14 -0.03", "In 7 (5 O) 3.55 0.31 0.00", "O 140 (InGa2Zn2) 3.66 -0.26 -0.16", "Ga 25 (4 O) 3.86 -0.05 -0.04", "O 102 (In2GaZn) 4.00 0.02 -0.04"]}, "initial-state_shifts_in_r²SCAN_of_the_cell's_96_O": {"mean_change_from_the_perfect_film_of_the_11_within_4_Å_eV": -0.1, "greatest_eV": {"here": 0.79, "at_the_same_sites_in_the_perfect_film": 0.78}, "number_over_+0.8_eV": {"here": 0, "at_the_same_sites_in_the_perfect_film": 0}}, "rough_addition_to_the_shifts_beside_the_defect_if_it_were_alone,_with_no_background_or_free_carriers,_as_a_point_charge_in_the_film's_calculated_static_permittivity_eV": -0.2, "mean_seconds_for_one_hole_on_16_vCPUs,_with_the_last_two_starting_from_r²SCAN's_orbitals": {"the start in PBEsol": 260, "r²SCAN": 532, "LAK": 584, "HSE06": 3150}, "run_times": ["r²SCAN ground state, with core levels and field gradients, in VASP, 2 runs (168 to 169 atoms): 497 to 907 s each on 16 vCPUs (AMD EPYC, Intel Xeon).", "single points with a core hole in r²SCAN, then LAK, then HSE06, in VASP, 2 runs (169 atoms): 3,916 to 5,137 s each on 16 vCPUs (AMD EPYC, Intel Xeon).", "LAK ground state, with core levels and field gradients, in VASP (169 atoms): 882 s on 16 vCPUs (AMD EPYC).", "HSE06 ground state, with core levels and field gradients, in VASP (169 atoms): 2,446 s on 16 vCPUs (Intel Xeon)."]}